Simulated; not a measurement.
{"material": "amorphous SiO₂/largely crystalline HfO₂ with an oxide layer of 50% P and 50% Zr", "family": "dipole layers between amorphous silica and largely crystalline hafnia", "design": {"dopant": "Zr", "codopant": "P", "share": 50}, "added_cations_1e14_per_cm2": {"P": 3.63, "Zr": 3.63}, "method": "Learned potentials made this structure. NEP89 quenched the two films, and PET-MAD relaxed them, and then, with every mass set to 25 u, melted the middle of the stack at 5000 K, held it at 3200 K for 4.5 ps, cooled it to 1400 K in 9 ps and then to 100 K, and relaxed it. r²SCAN at 500 eV (PAW, Γ point, dipole correction) then relaxed it for up to 12 steps, towards 0.12 eV/Å. Atoms tagged 0 stayed where the potentials put them, and those tagged 2 moved as one body. The undoped stacks' and crystalline oxides' values were calculated beforehand in the DFT code, with the same PAW files. A threshold shift is the vacuum step of a blank, which is the same stack with a layer of HfO₂, less this stack's. In trials with P alone, no chain of bonds joined the silica to the hafnia in 3 of 16 cells. The shift of such a cell is that of two separate faces with the oxide between them, and not of a bonded gate stack.", "check_against_measurements": "This method missed its check: for six elements, differences between mean shifts were 0.32 V off, where 0.25 was allowed and predicting no change gives 0.44. That supports a large change's direction, and not its size. The other quantities are unchecked. No measured shift was compared for P. No measured shift was compared for Zr.", "limits": "There is no silicon channel, gate metal or fixed charge, and the layer was put at the interface by hand. The potentials have no explicit long-range electrostatics. PET-MAD's energies favour large dipoles more than r²SCAN's do, so it probably exaggerates differences between layers. The slab's free faces can set its gap. The melt's height is fixed by an assumed volume for each oxide, which the added thickness mostly repeats.", "note": "This is one small glass. Its step scatters from glass to glass by 0.6 to 1.2 V, depending on the layer, so only the mean of many is a prediction. A state's shares are as the DFT code divides it among the atoms, and another division would give other shares.", "zero_of_the_shifts": "The blank only adds HfO₂ to HfO₂, which should shift nothing, yet its vacuum step lies 0.26 ± 0.05 V from that of the stack with no layer, for an unknown cause. So the zero of these shifts is unsure by about that much, and those from the blank were mostly more negative than the measured ones.", "threshold_shift_of_all_cells_V": {"mean": -0.347, "standard_error": 0.082, "cells": 127, "mean_from_the_stack_with_no_layer": -0.082}, "r2SCAN": {"vacuum_step_hafnia_less_silica_eV": -1.084, "slab_gap_eV": 4.38, "highest_filled_state_shares": {"O": 0.95, "Si": 0.0, "Hf": 0.04, "P": 0.0, "Zr": 0.0}, "lowest_empty_state_shares": {"O": 0.4, "Si": 0.0, "Hf": 0.56, "P": 0.0, "Zr": 0.02}, "threshold_shift_V": -0.822, "largest_force_left_eV_per_angstrom": 0.268, "dopants": {"P": {"effective_coordination_number": 3.97, "oxygen_bond_angstrom": 1.529, "share_of_its_oxygens_on_Si": 0.25, "share_of_its_oxygens_on_Hf": 0.56}, "Zr": {"effective_coordination_number": 5.28, "oxygen_bond_angstrom": 2.066, "share_of_its_oxygens_on_Si": 0.5, "share_of_its_oxygens_on_Hf": 0.45}}, "Si_O_Si_bridges": 41, "oxygens_on_one_Si": 15, "O_O_bonds": 0}, "structure_from_the_learned_potentials": {"cell_angstrom": [10.5, 10.5, 30.0], "elements": "O O O O O Si O Si O O O O Si O Si O Si O Si O O O O Si O Si Si Si O Si O O O Si O Si Si O Si Si O O Si O O Si O Si O O O O O O O Si Si O O O O Si O O O O O O Si O O Si O Hf O O O O Hf Hf O O Hf O O Hf O O Hf O Hf O O O O O Hf O Hf O O O O O O O Hf O O O Hf Hf Hf O O Hf O Hf Hf O O O Hf Hf Hf O O O O O O Hf Hf Hf O O Hf O O O O O O Hf P O P O O O Zr O O O O Zr O O O P O O O O P O O Zr Zr O", "tags": "00010111010101100110000000010110111000000010110111001100010111111011110112222121121122112121222212112222122121122112121222111122211211121111121211111111111111111111111111", "positions_angstrom": [[1.98, 3.914, 8.049], [7.871, 2.614, 8.167], [5.545, 5.747, 6.671], [5.685, 8.354, 10.567], [4.013, 0.08, 6.091], [0.936, 0.812, 12.246], [3.289, 3.232, 10.481], [1.595, 1.763, 15.067], [9.98, 6.447, 5.29], [1.204, 0.218, 15.418], [4.756, 4.007, 8.439], [9.737, 5.408, 13.797], [0.583, 4.335, 8.779], [7.185, 10.278, 9.253], [4.494, 9.064, 11.408], [0.914, 9.46, 9.029], [7.845, 2.907, 6.552], [3.001, 2.286, 15.62], [2.237, 10.262, 9.611], [8.814, 4.104, 6.031], [8.344, 1.584, 5.717], [6.611, 7.559, 8.348], [1.002, 4.284, 5.636], [5.262, 9.753, 6.707], [1.362, 9.98, 6.515], [8.335, 0.04, 6.239], [10.143, 5.045, 6.13], [0.66, 9.27, 14.521], [5.351, 8.254, 6.084], [4.95, 4.813, 12.242], [0.427, 9.996, 13.038], [2.798, 0.661, 8.343], [10.313, 1.822, 11.636], [7.163, 1.455, 9.248], [7.28, 0.33, 13.804], [9.176, 7.733, 5.928], [5.084, 4.227, 6.869], [10.095, 8.07, 7.225], [2.203, 3.553, 6.461], [0.196, 9.522, 7.58], [6.27, 3.27, 6.301], [4.989, 9.603, 8.294], [6.031, 9.86, 13.58], [9.394, 0.018, 7.494], [8.193, 1.762, 10.431], [4.815, 3.287, 9.871], [2.123, 1.965, 6.156], [2.388, 4.473, 11.161], [8.398, 1.436, 16.168], [5.691, 4.126, 10.962], [6.756, 10.362, 6.578], [8.835, 9.25, 5.31], [3.774, 8.263, 12.684], [6.482, 8.339, 13.712], [10.26, 2.956, 8.952], [2.582, 0.539, 6.744], [6.294, 7.138, 6.801], [3.334, 9.292, 10.313], [7.734, 7.048, 6.12], [3.583, 5.513, 11.63], [9.349, 4.027, 11.284], [7.66, 1.637, 14.702], [8.56, 2.636, 13.854], [1.517, 4.106, 12.45], [1.824, 0.596, 10.935], [10.331, 5.324, 7.732], [5.626, 1.886, 9.581], [1.246, 5.021, 10.101], [9.504, 2.676, 10.434], [4.443, 3.656, 13.282], [3.7, 4.014, 6.053], [6.204, 8.944, 9.15], [8.672, 4.313, 17.036], [1.782, 7.452, 23.183], [5.279, 0.769, 24.71], [0.031, 1.082, 22.884], [5.278, 3.576, 24.648], [1.658, 2.073, 21.017], [8.782, 2.202, 23.178], [7.098, 2.509, 20.136], [5.147, 0.51, 17.596], [1.779, 0.769, 24.706], [3.383, 2.931, 20.54], [10.2, 9.044, 15.894], [5.283, 8.829, 24.657], [5.283, 7.453, 23.187], [1.946, 7.96, 17.546], [1.062, 9.89, 19.633], [3.532, 10.117, 24.282], [8.653, 7.606, 21.066], [0.033, 10.119, 24.28], [10.007, 8.174, 18.306], [3.531, 1.083, 22.89], [8.782, 6.016, 24.708], [5.277, 6.015, 24.71], [7.036, 8.861, 22.705], [10.411, 1.154, 19.94], [0.031, 6.335, 22.888], [8.369, 8.186, 16.952], [3.725, 7.059, 19.231], [1.78, 6.015, 24.704], [3.531, 6.336, 22.888], [1.778, 3.576, 24.643], [7.031, 6.337, 22.895], [8.971, 2.423, 21.079], [3.525, 3.605, 22.693], [0.029, 4.865, 24.273], [1.8, 7.73, 21.106], [0.031, 8.856, 22.702], [7.9, 4.506, 19.735], [6.87, 4.733, 17.714], [3.527, 4.866, 24.274], [5.28, 2.201, 23.181], [9.231, 10.081, 20.608], [6.498, 2.761, 18.234], [7.033, 10.119, 24.286], [0.033, 6.267, 16.0], [1.78, 2.201, 23.174], [7.296, 9.186, 20.617], [1.785, 8.827, 24.652], [8.78, 3.577, 24.647], [0.026, 3.607, 22.69], [0.975, 9.715, 17.48], [0.868, 6.45, 17.818], [10.441, 8.334, 20.439], [0.024, 3.381, 19.091], [7.029, 3.61, 22.695], [7.032, 1.086, 22.897], [8.783, 8.828, 24.66], [0.415, 2.812, 15.49], [0.414, 1.118, 17.938], [7.03, 4.866, 24.279], [9.715, 2.655, 17.18], [3.58, 8.545, 20.561], [0.13, 6.105, 19.711], [8.786, 0.77, 24.708], [9.741, 4.439, 20.48], [6.702, 0.51, 19.988], [5.25, 2.495, 21.043], [7.486, 8.995, 18.632], [2.588, 5.318, 17.815], [3.54, 8.859, 22.7], [5.44, 8.095, 21.032], [8.783, 7.455, 23.188], [3.733, 8.529, 14.241], [6.167, 2.065, 15.18], [3.839, 0.581, 18.351], [7.349, 9.642, 16.262], [3.492, 2.03, 18.74], [5.298, 10.268, 12.156], [4.672, 3.254, 15.142], [0.144, 7.715, 13.894], [7.007, 6.704, 16.985], [8.445, 7.118, 14.989], [8.657, 1.564, 18.741], [6.294, 6.66, 14.823], [2.844, 10.455, 17.426], [3.924, 10.286, 19.68], [4.572, 9.821, 14.519], [3.629, 5.576, 18.928], [2.275, 8.691, 14.622], [4.324, 7.355, 15.005], [3.058, 4.836, 20.172], [5.942, 5.727, 13.119], [9.87, 6.636, 14.651], [5.712, 4.802, 15.897], [1.564, 1.751, 13.418], [7.128, 0.471, 17.775], [10.177, 3.605, 13.068], [4.992, 5.001, 18.637]]}, "structure_after_r2SCAN": {"cell_angstrom": [10.5, 10.5, 30.0], "elements": "O O O O O Si O Si O O O O Si O Si O Si O Si O O O O Si O Si Si Si O Si O O O Si O Si Si O Si Si O O Si O O Si O Si O O O O O O O Si Si O O O O Si O O O O O O Si O O Si O Hf O O O O Hf Hf O O Hf O O Hf O O Hf O Hf O O O O O Hf O Hf O O O O O O O Hf O O O Hf Hf Hf O O Hf O Hf Hf O O O Hf Hf Hf O O O O O O Hf Hf Hf O O Hf O O O O O O Hf P O P O O O Zr O O O O Zr O O O P O O O O P O O Zr Zr O", "tags": "00010111010101100110000000010110111000000010110111001100010111111011110112222121121122112121222212112222122121122112121222111122211211121111121211111111111111111111111111", "positions_angstrom": [[1.98, 3.914, 8.049], [7.871, 2.614, 8.167], [5.545, 5.747, 6.671], [5.648, 8.439, 10.576], [4.013, 0.08, 6.091], [1.051, 1.19, 12.135], [3.328, 3.366, 10.565], [1.666, 2.275, 14.738], [9.98, 6.447, 5.29], [1.182, 0.788, 15.251], [4.756, 4.007, 8.439], [9.72, 5.986, 13.6], [0.583, 4.335, 8.779], [7.17, 10.325, 9.259], [4.479, 9.256, 11.345], [0.914, 9.46, 9.029], [7.845, 2.907, 6.552], [2.905, 2.934, 15.499], [2.183, 10.323, 9.588], [8.814, 4.104, 6.031], [8.344, 1.584, 5.717], [6.611, 7.559, 8.348], [1.002, 4.284, 5.636], [5.262, 9.753, 6.707], [1.362, 9.98, 6.515], [8.335, 0.04, 6.239], [10.143, 5.045, 6.13], [0.674, 9.786, 14.386], [5.351, 8.254, 6.084], [4.98, 5.123, 12.179], [0.372, 10.469, 12.935], [2.798, 0.661, 8.343], [10.387, 2.242, 11.707], [7.188, 1.499, 9.301], [7.136, 0.977, 13.486], [9.176, 7.733, 5.928], [5.084, 4.227, 6.869], [10.095, 8.07, 7.225], [2.203, 3.553, 6.461], [0.196, 9.522, 7.58], [6.27, 3.27, 6.301], [4.989, 9.603, 8.294], [5.989, 10.37, 13.362], [9.394, 0.018, 7.494], [8.275, 1.771, 10.454], [4.848, 3.401, 9.923], [2.123, 1.965, 6.156], [2.394, 4.62, 11.176], [8.527, 1.971, 15.834], [5.705, 4.358, 10.932], [6.756, 10.362, 6.578], [8.835, 9.25, 5.31], [3.767, 8.595, 12.69], [6.496, 8.873, 13.544], [10.26, 2.956, 8.952], [2.582, 0.539, 6.744], [6.294, 7.138, 6.801], [3.26, 9.384, 10.317], [7.734, 7.048, 6.12], [3.56, 5.714, 11.579], [9.221, 4.267, 11.052], [7.594, 2.176, 14.488], [8.303, 3.316, 13.639], [1.478, 4.369, 12.474], [1.718, 0.829, 10.743], [10.331, 5.324, 7.732], [5.691, 2.005, 9.704], [1.253, 5.063, 10.071], [9.482, 2.817, 10.418], [4.597, 4.006, 13.316], [3.7, 4.014, 6.053], [6.213, 8.964, 9.149], [8.576, 4.908, 16.632], [1.682, 8.317, 22.88], [5.179, 1.634, 24.408], [-0.069, 1.947, 22.582], [5.178, 4.441, 24.346], [1.542, 2.946, 20.709], [8.682, 3.067, 22.876], [6.994, 3.283, 19.838], [5.034, 1.261, 17.363], [1.679, 1.634, 24.403], [3.294, 3.768, 20.249], [10.148, 9.634, 15.695], [5.183, 9.694, 24.354], [5.182, 8.318, 22.885], [1.878, 8.73, 17.46], [0.968, 10.712, 19.408], [3.432, 10.983, 23.98], [8.539, 8.439, 20.771], [-0.067, 10.985, 23.978], [9.904, 8.934, 18.081], [3.431, 1.948, 22.588], [8.682, 6.882, 24.406], [5.177, 6.88, 24.408], [6.935, 9.726, 22.403], [10.316, 1.963, 19.648], [-0.069, 7.2, 22.586], [8.282, 8.942, 16.682], [3.763, 7.868, 18.953], [1.68, 6.881, 24.401], [3.431, 7.201, 22.586], [1.678, 4.441, 24.341], [6.931, 7.202, 22.593], [8.885, 3.23, 20.762], [3.425, 4.471, 22.391], [-0.071, 5.73, 23.97], [1.713, 8.544, 20.804], [-0.069, 9.721, 22.4], [7.847, 5.29, 19.407], [6.887, 5.471, 17.487], [3.427, 5.731, 23.972], [5.18, 3.066, 22.879], [9.12, 10.907, 20.307], [6.38, 3.514, 17.951], [6.933, 10.984, 23.984], [0.044, 6.778, 15.84], [1.68, 3.066, 22.872], [7.186, 10.0, 20.301], [1.684, 9.692, 24.349], [8.68, 4.442, 24.344], [-0.074, 4.472, 22.387], [0.885, 10.456, 17.277], [0.835, 7.185, 17.639], [10.337, 9.153, 20.176], [-0.058, 4.197, 18.727], [6.929, 4.475, 22.393], [6.931, 1.952, 22.594], [8.683, 9.693, 24.358], [0.353, 3.265, 14.908], [0.407, 1.903, 17.671], [6.929, 5.732, 23.977], [9.712, 3.323, 16.797], [3.478, 9.368, 20.26], [0.056, 6.88, 19.49], [8.686, 1.635, 24.405], [9.689, 5.191, 20.175], [6.625, 1.327, 19.662], [5.16, 3.326, 20.745], [7.4, 9.815, 18.322], [2.59, 6.125, 17.547], [3.44, 9.724, 22.398], [5.338, 8.948, 20.745], [8.682, 8.32, 22.886], [3.748, 9.031, 14.198], [6.194, 2.466, 15.282], [3.747, 1.384, 18.142], [7.24, 10.348, 15.94], [3.414, 2.86, 18.444], [5.234, 10.579, 11.911], [4.711, 3.728, 15.205], [0.236, 8.21, 13.775], [6.974, 7.402, 16.757], [8.471, 7.698, 14.811], [8.596, 2.358, 18.372], [6.309, 7.175, 14.612], [2.753, 11.188, 17.274], [3.833, 11.176, 19.518], [4.565, 10.361, 14.331], [3.634, 6.389, 18.655], [2.299, 9.244, 14.58], [4.382, 7.925, 15.018], [3.022, 5.68, 19.9], [5.899, 6.21, 12.929], [9.883, 7.182, 14.502], [5.738, 5.381, 15.687], [2.051, 1.921, 13.179], [7.025, 1.267, 17.42], [10.01, 4.151, 12.91], [4.975, 5.765, 18.384]]}, "run_times": ["melt and quench of 2 cells with the learned potential PET-MAD, 64 runs (170 atoms): 2,089 to 5,265 s each on 4 vCPUs (AMD EPYC, Intel Xeon).", "r²SCAN relaxation, 128 runs (170 atoms): 126 to 1,198 s each on 16 vCPUs (AMD EPYC, Intel Xeon).", "HSE06 single point, 4 runs (170 atoms): 763 to 935 s each on 16 vCPUs (Intel Xeon)."]}